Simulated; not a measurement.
{"property": "adsorption energy", "adsorbate": "ClF3", "adsorbate_name": "chlorine trifluoride", "adsorbate_formula": "ClF3", "surface": "a free monolayer of MoS₂", "series": ["Adsorption of fluorinating gases on a free monolayer of MoS₂, changing the gas", "Adsorption of the compounds MF3 on a free monolayer of MoS₂, changing the central atom M", "Adsorption of ClF3 on layered materials, changing the material"], "definition": "The energy of the slab with one adsorbate, less those of the relaxed clean slab and the free adsorbate, so that a negative one means binding. It has no zero-point, thermal or spin–orbit term.", "method": "Plane-wave PAW DFT, with a dipole correction and Gaussian smearing of 0.01 eV, extrapolated to none. r²SCAN+rVV10 relaxed the slabs at a cutoff of 570 eV with a shifted 2×2 mesh. rev-vdW-DF2, RPBE-D3, HSE06-D3 and ωB97M-V are self-consistent single points on those structures, at 510 eV (570 for ωB97M-V). D3 is the dftd3 library's, with zero damping for RPBE and Becke–Johnson damping for HSE06. The free adsorbate is in a box, at Γ. The DFT code's cutoffs are the middle of a smooth edge, and its single points have its search for lower electronic states. The slab's runs have no spin, and that with the adsorbate was tested for a magnetic state.", "slab": "The sheet has the bulk crystal's lattice, and one atom is held so that it can't drift. Its cell has 32 S and 16 Mo, and one adsorbate on one side, which is 0.72 per nm².", "search": "The learned potential PET-MAD with D3 and another learned potential proposed poses from 208 starts and 48 further moves. DFT took a few steps in 10 trials, and went on to relax 4. The search was for the whole molecule, and didn't look for its reactions, whose products may lie much lower. Starts were put in contact, so a barrier may lie between the gas and a structure here.", "known_errors": "Against 9 measured energies of hydrocarbons, N₂ and CO on graphite or graphene, r²SCAN+rVV10 passed our check. It missed them by 0.01 eV on average (3% of their mean), and changes between like cases by 0.02 eV (7%). The other methods' errors in the energies were 6% in rev-vdW-DF2 and 6% in RPBE-D3. None of those adsorbates had Cl or F, so this case counts as unchecked. In 76 adsorptions of molecules on silicon and, less often, its oxide and nitride, mostly weak ones, the mean differences from our values corrected to CCSD(T) were 8% (0.05 eV) for r²SCAN+rVV10, 10% for rev-vdW-DF2, 12% for ωB97M-V, 15% for RPBE-D3 and 17% for HSE06-D3. In 70 random cases, two searches that were at least as thorough as this one differed by over 0.05 eV in five (by up to 1.2 eV, or about 50%), and in a sixth only one of them found a minimum with the molecule whole. So a lower structure is missed in a few per cent or more. In 25 cases, 1.3 to 2 times the area moved the energy by 0.02 eV on average (1%), and 0.19 at most. In 27 cases on nine crystalline faces, a slab half as thick again moved it by 0.01 eV on average (1%) and 0.08 at most, but on rutile TiO₂(110) the thickness moved it by up to 0.3 eV (12%).", "adsorption_energy_eV": {"r²SCAN+rVV10": -0.38, "rev-vdW-DF2": -0.39, "RPBE-D3": -0.33, "HSE06-D3": -0.32, "ωB97M-V": -0.21}, "agreement": "The 5 functionals agree on the sign. They span 0.18 eV, or 47% of r²SCAN+rVV10's value.", "in_r²SCAN+rVV10": {"geometry": {"about": "A bond here is a distance within 0.4 Å of the sum of two covalent radii, or 0.3 Å with H.", "binding": "No atom of it is within bonding distance of the surface, and it has no ordinary hydrogen bond.", "pair_that_comes_nearest_to_a_bond_ang": {"adsorbate Cl to surface S": 2.82}, "height_of_its_lowest_Cl_over_the_outermost_S_ang": 2.72, "its_most_changed_bonds_free_and_adsorbed_ang": {"Cl–F": [[1.614, 1.644], [1.713, 1.739], [1.713, 1.739]]}, "largest_move_in_the_slab_but_for_H_ang": {"S": 0.01}, "shortest_distance_to_its_periodic_images_ang": 9.22}, "parts_of_the_energy_eV": {"straining_the_slab": 0.01, "straining_the_adsorbate": 0.03, "joining_the_two_in_those_shapes": -0.42}, "rVV10's_term_within_the_whole_eV": -0.19, "bader_charges_e": {"net_on_the_adsorbate's_atoms": -0.15}, "dipole_of_the_free_adsorbate_debye": 0.57, "shift_of_the_vacuum_level_on_adsorption_eV": 0.41, "vibrations": {"about": "Harmonic and unscaled. The slab is fixed. Modes against the surface are rough, and those under 100 cm⁻¹ aren't listed.", "free_per_cm": [741, 699, 522, 418, 326, 309], "adsorbed_per_cm": [644, 640, 499, 368, 342, 297, 107], "change_of_zero_point_energy_on_adsorption_eV": 0.01}, "other_relaxed_structures": [{"binding": "Its Cl is near enough to the surface's S for a long or partial bond.", "closest_bonds": ["adsorbate Cl (which had bonds to 3 F) to surface S (which had bonds to 3 Mo), 2.77 Å"], "energy_from_the_same_zero_eV": -0.38}], "structure": {"about": "In Å, from the slab's nearest atom, with z along the outward normal.", "cell_ang": [[12.693, 0.0, 0.0], [-6.346, 10.992, 0.0], [0.0, 0.0, 24.0]], "adsorbate": ["Cl -0.59 -0.34 2.74", "F 0.27 -1.85 2.77", "F -1.00 -0.59 4.31", "F -1.48 1.15 2.78"], "nearest_atoms_of_the_slab": ["S 0.00 0.00 0.00", "S 1.60 -2.75 0.02", "S -1.59 2.76 0.02", "S -3.18 0.00 0.02", "S -1.59 -2.75 0.02", "Mo 0.00 -1.84 -1.53", "Mo -1.59 0.92 -1.53", "S 3.18 0.00 0.02", "S 1.59 2.75 0.02", "S -4.76 2.75 0.02"]}}, "orbital_levels_from_the_vacuum_eV": {"about": "A thin slab's edges differ from a thick crystal's, and may be those of either face. An empty level within 1.2 eV of the vacuum is left out.", "r²SCAN+rVV10": {"clean_slab_over_the_whole_zone": {"highest_filled": -6.16, "lowest_empty": -4.4}, "free_adsorbate": {"highest_filled": -8.42, "lowest_empty": -4.98}, "clean_slab_on_the_mesh": {"highest_filled": -6.19, "lowest_empty": -4.34}, "with_the_adsorbate_on_the_mesh": {"highest_filled": -6.59, "lowest_empty": -4.9, "shares_of_those_on_the_adsorbate": [0.01, 0.73]}}, "HSE06": {"clean_slab_over_the_whole_zone": {"highest_filled": -6.38, "lowest_empty": -4.23}, "free_adsorbate": {"highest_filled": -9.54, "lowest_empty": -4.42}, "clean_slab_on_the_mesh": {"highest_filled": -6.44, "lowest_empty": -4.16}, "with_the_adsorbate_on_the_mesh": {"highest_filled": -6.83, "lowest_empty": -4.56, "shares_of_those_on_the_adsorbate": [0.0, 0.06]}}}, "runs_below": "They are those on the slab with its adsorbate, and any that ran out of memory. The references' had like inputs, and are left out with their warnings. The first steps were stopped after six on purpose, which the DFT code can call a failure.", "run_times": ["relaxations with a learned potential, and not DFT (52 atoms): 10 s on one shared H100.", "search for poses with the learned potential PET-MAD-S 1.6.0 and D3 (52 atoms): 421 s on 16 vCPUs (AMD EPYC).", "r²SCAN+rVV10 first steps from several poses in the DFT code, 3 runs (52 atoms): 323 to 455 s each on 8 vCPUs (AMD EPYC).", "r²SCAN+rVV10 relaxation, 2 runs (52 atoms): 48 to 216 s each on 8 vCPUs (AMD EPYC).", "r²SCAN+rVV10 forces at displaced structures, for vibrations, in the DFT code (52 atoms): 1,142 s on 8 vCPUs (AMD EPYC).", "r²SCAN+rVV10 single point, 2 runs (52 atoms): 616 to 692 s each on 8 vCPUs (AMD EPYC).", "rev-vdW-DF2 and RPBE single points (52 atoms): 82 s on 8 vCPUs (AMD EPYC).", "HSE06 single point (52 atoms): 19 s on one H200.", "ωB97M-V single point (52 atoms): 41 s on one H200."]}